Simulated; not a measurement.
{"formula": "CrNiIr6", "space_group": "P4/mmm", "property": "band gap", "method": {"name": "HSE06, without phonons or spin–orbit coupling", "program": "dft", "known_error": "In our tests HSE06 closed several narrow gaps, of up to 0.3 eV, and an optical one of 0.75 eV. A zero can also be false where the real crystal has a lower symmetry."}, "notes": ["The remaining notes are on the crystal's structure and ground state.", "r²SCAN puts the magnetic metals Cr, Fe and Co too low in energy beside many of their compounds, so one that has been made can seem unstable, most of all where that element is among its competing phases.", "r²SCAN can give a metal moments that are too large, or that the real one lacks, and can choose the wrong order."], "structure": {"cell": {"a": 5.368, "c": 3.787}, "sites": [["Cr", "1a", 0, 0, 0], ["Ni", "1c", 0.5, 0.5, 0], ["Ir", "2f", 0, 0.5, 0], ["Ir", "4k", 0.2506, 0.2506, 0.5]], "relaxed_in": "r²SCAN", "starting_structure": "a calculated one from the Alexandria database"}, "values": {"band_gap_eV": 0.0}, "ground_state": {"method": "r²SCAN", "program": "dft", "energy_above_hull_meV_per_atom": 40, "band_gap_eV": 0.0, "band_gap_with_spin_orbit_eV": 0.0, "magnetic_order": "ferrimagnetic"}, "notes_on_the_results": {"notes": ["Neither spin has a gap at the Fermi level in HSE06."]}, "run_times": {"this_property": ["HSE06 single point with band energies (8 atoms, 175 k-points, bands at 10 k-points, spin-polarised): 37 s on 16 vCPUs (AMD EPYC).", "HSE06 single point (8 atoms, 175 k-points, spin-polarised): 33 s on 16 vCPUs (AMD EPYC).", "Together these used 19 vCPU-minutes."]}}